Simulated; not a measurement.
{"formula": "Hf4Zr3", "space_group": "P6_3/m", "property": "electric field gradients and quadrupole couplings", "method": {"name": "r²SCAN", "program": "dft", "known_error": "In our tests on 74 crystals, 83 quadrupole couplings of various elements lay typically 10% from the measured ones, and within 25% four times in five, though small ones can be far off."}, "notes": ["The gradients are for atoms at rest. Vzz is the tensor's principal value of largest size. A coupling is the size of eQVzz/h, for the isotope's tabulated quadrupole moment Q (Stone, IAEA, INDC(NDS)-0833, 2021). A site's number counts its element's sites in the structure's order.", "Spin–orbit coupling is left out, which can move the gradients at and beside Hf. In our tests it moved some heavy elements' by next to nothing, and Bi's in Bi₂Se₃ by over half."], "caution": "Some of these results are doubtful; see the notes after them.", "values": {"sites": {"Hf1": {"Vzz_1e21_V_per_m2": 7.22, "asymmetry": 0.0, "Vzz_axis": "along c", "isotope": "177Hf", "quadrupole_coupling_size_MHz": 588, "highest_NQR_line_MHz": 126}, "Hf2": {"Vzz_1e21_V_per_m2": 8.83, "asymmetry": 0.74, "Vzz_axis": "along c", "isotope": "177Hf", "quadrupole_coupling_size_MHz": 720, "highest_NQR_line_MHz": 145}, "Zr": {"Vzz_1e21_V_per_m2": 5.26, "asymmetry": 0.13, "isotope": "91Zr", "quadrupole_coupling_size_MHz": 22.4, "highest_NQR_line_MHz": 6.7}}}, "structure": {"cell": {"a": 8.521, "c": 5.089}, "sites": [["Hf", "2c", "1/3", "2/3", 0.25], ["Hf", "6h", 0.4808, 0.097, 0.25], ["Zr", "6h", 0.0496, 0.808, 0.25]], "relaxed_in": "r²SCAN", "starting_structure": "a calculated one from the Alexandria database"}, "ground_state": {"method": "r²SCAN", "program": "dft", "energy_above_hull_meV_per_atom": 27, "magnetic_order": "none"}, "notes_on_the_results": {"notes": ["At Zr, a coarser mesh of k-points may change the gradient by up to a quarter, or by 0.04 × 10²¹ V/m² where it is small."]}, "run_times": {"this_property": ["r²SCAN single point with electric field gradients, 2 runs (14 atoms): 15 s (360 k-points) and 19 s (832 k-points) on 16 vCPUs (AMD EPYC)."]}}